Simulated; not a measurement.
{"formula": "SiPF", "space_group": "P3m1", "property": "electric field gradients and quadrupole couplings", "method": {"name": "r²SCAN+rVV10", "program": "dft", "known_error": "In our tests on 74 crystals, 83 quadrupole couplings of various elements lay typically 10% from the measured ones, and within 25% four times in five, though small ones can be far off."}, "notes": ["The gradients are for atoms at rest. Vzz is the tensor's principal value of largest size.", "The remaining notes are on the crystal's structure and ground state.", "The gap in r²SCAN+rVV10 is typically 20 to 30% too narrow, by our tests."], "structure": {"cell": {"a": 3.514, "c": 5.354}, "sites": [["Si", "1a", 0, 0, 0], ["P", "1b", "1/3", "2/3", 0.1764], ["F", "1a", 0, 0, 0.7015]], "relaxed_in": "r²SCAN+rVV10", "starting_structure": "a calculated one from the Alexandria database"}, "values": {"sites": {"Si": {"Vzz_1e21_V_per_m2": 1.51, "asymmetry": 0.0}, "P": {"Vzz_1e21_V_per_m2": -6.36, "asymmetry": 0.0}, "F": {"Vzz_1e21_V_per_m2": 10.8, "asymmetry": 0.0, "Vzz_axis": "along c (towards a neighbouring Si)"}}}, "ground_state": {"method": "r²SCAN+rVV10", "program": "dft", "energy_above_hull_meV_per_atom": 81, "magnetic_order": "none"}, "notes_on_the_results": {"notes": ["By Löwdin's projections, F's p orbital along the axis of Vzz holds 1.78 electrons, and the two across it 1.91 each on average. These counts move charge from anions to cations, so they compare only between sites with like neighbours, and to about 0.03 electron. In our tests an imbalance of under 0.2 electron followed the gradient poorly."]}, "run_times": {"this_property": ["r²SCAN+rVV10 single point with electric field gradients (3 atoms, 756 k-points): 6 s on 4 vCPUs (AMD EPYC).", "r²SCAN+rVV10 single point (3 atoms, 756 k-points): 6 s on 4 vCPUs (AMD EPYC).", "Together these used 48 vCPU-seconds."]}}